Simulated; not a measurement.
{"material": "amorphous SiO₂/largely crystalline HfO₂ with an oxide layer of Dy, at 3.6×10¹⁴ cations/cm²", "family": "thinner and thicker dipole layers between amorphous silica and largely crystalline hafnia", "design": {"dopant": "Dy", "codopant": null, "share": 50, "cations": 4}, "added_cations_1e14_per_cm2": {"Dy": 3.63}, "method": "Learned potentials made this structure. NEP89 quenched the two films, and PET-MAD relaxed them, and then, with every mass set to 25 u, melted the middle of the stack at 5000 K, held it at 3200 K for 4.5 ps, cooled it to 1400 K in 9 ps and then to 100 K, and relaxed it. r²SCAN in our DFT code at 500 eV (PAW, Γ point, dipole correction) then relaxed it for up to 12 steps, towards 0.12 eV/Å. Atoms tagged 0 stayed where the potentials put them, and those tagged 2 moved as one body. The undoped stacks' and crystalline oxides' values were calculated beforehand in our DFT code, with the same PAW files. A threshold shift is the vacuum step of a blank, which is the same stack with a layer of HfO₂, less this stack's. The learned potential is poor for open 4f shells, so it melted Y in place of Dy, and only the DFT relaxation tells the two apart. There Dy is trivalent, with its 4f electrons held in the core, so their levels are left out of the gap. The blank's layer has as many cations as this one. What HSE06 adds to the blank is taken from a blank with eight. No cell was tested for whether bonds still join the silica to the hafnia.", "check_against_measurements": "At this dose the method failed its check. With La, Al and Y, mean shifts from the blank were 0.165 V off, where predicting no shift gives 0.166, though the three came out in the measured order. From the stack with no layer, which wasn't the check's zero, they were 0.05 V off. The measured values were interpolated or scaled from other doses, and the other elements and quantities are unchecked at this one. Measured with Dy alone, in other stacks: about −0.25 V from a 1 nm cap, of which an unknown share reached the interface (Van Elshocht et al., Journal of Vacuum Science and Technology B 27, 209, 2009).", "limits": "There is no silicon channel, gate metal or fixed charge, and the layer was put at the interface by hand. The potentials have no explicit long-range electrostatics. PET-MAD's energies favour large dipoles more than r²SCAN's do, so it probably exaggerates differences between layers. The slab's free faces can set its gap. The melt's height is fixed by an assumed volume for each oxide, which the added thickness mostly repeats.", "note": "This is one small glass. Its step scatters from glass to glass by 0.6 to 1.2 V, depending on the layer, so only the mean of many is a prediction. A state's shares are as our DFT code divides it among the atoms, and another division would give other shares.", "caution": "Some of these results are doubtful; see the notes after them.", "zero_of_the_shifts": "The blank only adds HfO₂ to HfO₂, which should shift nothing, yet its vacuum step lies 0.21 ± 0.05 V from that of the stack with no layer, for an unknown cause. So the zero of these shifts is unsure by about that much, and those from the blank were mostly more negative than the measured ones. This layer's mean shift is negative from the blank and positive from the stack with no layer, so the calculation doesn't show which way it moves a threshold.", "threshold_shift_of_all_cells_V": {"mean": -0.096, "standard_error": 0.072, "cells": 127, "mean_from_the_stack_with_no_layer": 0.116}, "r2SCAN": {"vacuum_step_hafnia_less_silica_eV": 0.373, "slab_gap_eV": 3.776, "highest_filled_state_shares": {"Si": 0.0, "O": 0.95, "Hf": 0.04, "Dy": 0.0}, "lowest_empty_state_shares": {"Si": 0.32, "O": 0.67, "Hf": 0.0, "Dy": 0.02}, "threshold_shift_V": -2.537, "largest_force_left_eV_per_angstrom": 0.094, "dopants": {"Dy": {"effective_coordination_number": 4.81, "oxygen_bond_angstrom": 2.239, "share_of_its_oxygens_on_Si": 0.27, "share_of_its_oxygens_on_Hf": 0.8}}, "Si_O_Si_bridges": 45, "oxygens_on_one_Si": 5, "O_O_bonds": 0}, "structure_from_the_learned_potentials": {"cell_angstrom": [10.5, 10.5, 28.0], "elements": "Si Si O O Si O Si O O O O O Si O O O Si O O O O Si O O Si O O O O O Si O O O O O O Si O O Si O O O Si O O O O O O Si O Si O O O Si O Si Si O Si Si Si Si Si O Si O Si O O O O Hf O Hf O O Hf O O Hf Hf Hf O Hf Hf O Hf O O O O O O O O Hf Hf O O O Hf Hf O Hf O O O O O Hf O O Hf Hf O O O Hf O O O O O Hf O O O Hf Hf O O O O Hf Hf Hf O O O O O O Dy O Dy Dy O O O Dy", "tags": "1110110010101001010011110011100110001110111001110010000001111010000001102221222211111211211112222121222122122211211222111121112111222122112121211111111111", "positions_angstrom": [[9.636, 7.002, 11.779], [0.262, 4.317, 11.576], [9.405, 7.455, 10.198], [8.092, 8.083, 7.84], [0.165, 2.677, 9.147], [8.439, 7.714, 12.643], [3.524, 4.917, 7.865], [3.116, 3.634, 6.921], [2.116, 9.961, 10.816], [4.098, 6.416, 5.374], [3.806, 3.13, 11.458], [0.769, 2.7, 5.944], [1.988, 10.148, 12.479], [2.774, 8.664, 6.344], [2.64, 6.227, 7.506], [7.527, 1.247, 9.845], [5.498, 5.743, 6.006], [0.246, 4.051, 9.982], [1.29, 6.825, 5.418], [4.812, 10.078, 5.938], [4.102, 8.376, 10.319], [3.226, 4.584, 11.01], [1.817, 4.853, 11.796], [4.37, 0.465, 10.761], [6.309, 0.128, 6.132], [5.06, 5.32, 7.512], [6.02, 7.333, 11.963], [4.085, 5.885, 11.489], [3.24, 4.618, 9.407], [6.863, 2.955, 7.575], [2.055, 2.389, 6.901], [5.211, 2.273, 9.299], [2.968, 0.677, 13.293], [10.346, 6.828, 7.759], [1.585, 2.335, 8.459], [8.13, 5.674, 8.853], [0.467, 0.262, 12.547], [7.299, 0.898, 11.436], [6.07, 1.845, 11.92], [6.619, 6.899, 5.95], [10.17, 1.454, 11.837], [10.317, 1.499, 10.201], [5.801, 6.645, 9.519], [3.594, 10.123, 8.373], [2.75, 7.057, 6.113], [0.571, 7.258, 12.36], [6.512, 4.26, 10.606], [7.007, 9.82, 11.748], [6.418, 1.572, 5.372], [9.166, 7.465, 5.518], [8.625, 1.284, 12.239], [3.431, 10.082, 6.766], [10.021, 4.987, 6.007], [7.791, 7.989, 6.232], [2.642, 0.963, 6.402], [6.151, 4.342, 5.398], [6.517, 0.387, 7.717], [4.928, 7.112, 10.802], [2.371, 8.77, 13.229], [3.5, 9.859, 9.991], [4.844, 2.008, 10.867], [9.66, 3.036, 7.928], [6.761, 5.362, 9.588], [9.029, 7.041, 8.679], [10.364, 6.546, 6.148], [6.956, 3.012, 5.942], [6.589, 1.735, 8.602], [8.534, 3.008, 5.545], [9.867, 3.431, 6.353], [0.136, 2.921, 12.386], [7.001, 8.482, 12.668], [7.341, 9.453, 5.679], [6.019, 7.487, 22.621], [8.412, 9.236, 20.614], [3.212, 0.486, 22.569], [5.544, 4.065, 16.908], [5.69, 2.236, 20.81], [9.828, 0.483, 21.099], [6.019, 0.487, 22.622], [3.162, 9.237, 20.612], [0.236, 7.754, 17.099], [7.121, 4.296, 18.218], [1.824, 7.333, 18.335], [2.874, 2.335, 18.438], [1.805, 6.588, 13.877], [7.163, 9.236, 22.199], [1.508, 9.44, 16.95], [8.201, 2.354, 18.392], [4.577, 7.486, 21.095], [7.125, 0.577, 18.697], [2.933, 9.237, 18.402], [4.205, 2.452, 16.972], [4.108, 8.868, 16.767], [5.69, 5.736, 20.809], [3.161, 2.237, 20.612], [0.77, 0.483, 22.625], [3.161, 5.74, 20.612], [4.844, 0.617, 15.298], [8.46, 3.987, 22.573], [8.517, 5.724, 18.519], [1.915, 5.733, 22.2], [6.019, 3.987, 22.623], [0.44, 9.235, 20.812], [4.337, 7.531, 18.986], [7.164, 5.736, 22.2], [1.914, 2.234, 22.2], [1.789, 0.615, 18.781], [7.164, 2.235, 22.2], [0.769, 3.984, 22.628], [3.21, 3.986, 22.568], [7.133, 7.326, 18.555], [6.605, 9.268, 17.035], [8.411, 2.237, 20.615], [5.592, 7.449, 17.28], [9.542, 5.339, 11.889], [3.211, 7.487, 22.571], [9.827, 7.484, 21.1], [4.578, 3.987, 21.095], [4.31, 0.418, 18.763], [4.315, 3.965, 18.988], [9.528, 3.963, 19.013], [3.011, 5.695, 18.579], [0.439, 5.734, 20.813], [6.244, 8.549, 14.069], [1.53, 4.721, 14.68], [9.608, 7.581, 18.965], [0.439, 2.234, 20.815], [5.631, 0.592, 17.172], [1.823, 4.114, 18.145], [0.829, 7.373, 15.291], [0.771, 7.484, 22.624], [1.916, 9.233, 22.199], [9.827, 3.984, 21.1], [9.804, 5.842, 16.974], [8.46, 7.486, 22.574], [8.46, 0.485, 22.572], [9.596, 0.52, 18.983], [8.112, 9.282, 18.486], [4.579, 0.488, 21.097], [0.327, 0.564, 17.362], [5.689, 9.237, 20.809], [9.471, 9.385, 16.973], [8.411, 5.738, 20.615], [6.451, 6.019, 16.048], [1.703, 1.966, 16.497], [6.732, 2.274, 16.886], [5.584, 5.873, 14.081], [9.568, 2.185, 16.902], [0.445, 3.956, 16.415], [3.483, 2.245, 14.844], [3.784, 6.891, 14.304], [5.02, 3.929, 14.883], [4.246, 5.746, 17.076], [4.111, 9.231, 14.519]]}, "structure_after_r2SCAN": {"cell_angstrom": [10.5, 10.5, 28.0], "elements": "Si Si O O Si O Si O O O O O Si O O O Si O O O O Si O O Si O O O O O Si O O O O O O Si O O Si O O O Si O O O O O O Si O Si O O O Si O Si Si O Si Si Si Si Si O Si O Si O O O O Hf O Hf O O Hf O O Hf Hf Hf O Hf Hf O Hf O O O O O O O O Hf Hf O O O Hf Hf O Hf O O O O O Hf O O Hf Hf O O O Hf O O O O O Hf O O O Hf Hf O O O O Hf Hf Hf O O O O O O Dy O Dy Dy O O O Dy", "tags": "1110110010101001010011110011100110001110111001110010000001111010000001102221222211111211211112222121222122122211211222111121112111222122112121211111111111", "positions_angstrom": [[9.775, 7.192, 11.719], [0.442, 4.524, 11.509], [9.409, 7.548, 10.147], [8.092, 8.083, 7.84], [0.191, 2.78, 9.151], [8.56, 7.856, 12.601], [3.524, 4.917, 7.865], [3.116, 3.634, 6.921], [2.098, 10.336, 10.705], [4.098, 6.416, 5.374], [3.89, 3.205, 11.456], [0.769, 2.7, 5.944], [2.027, 10.563, 12.379], [2.774, 8.664, 6.344], [2.64, 6.227, 7.506], [7.631, 1.448, 9.795], [5.498, 5.743, 6.006], [0.328, 4.193, 9.92], [1.29, 6.825, 5.418], [4.812, 10.078, 5.938], [3.972, 8.424, 10.328], [3.413, 4.692, 11.003], [1.983, 5.054, 11.668], [4.486, 0.423, 10.824], [6.309, 0.128, 6.132], [5.06, 5.32, 7.512], [6.158, 7.663, 11.797], [4.295, 5.99, 11.476], [3.344, 4.652, 9.407], [6.863, 2.955, 7.575], [2.055, 2.389, 6.901], [5.169, 2.183, 9.272], [2.963, 1.165, 13.125], [10.346, 6.828, 7.759], [1.585, 2.335, 8.459], [8.13, 5.674, 8.853], [0.457, 0.491, 12.57], [7.445, 1.144, 11.392], [6.125, 1.934, 11.881], [6.619, 6.899, 5.95], [10.221, 1.728, 11.88], [10.326, 1.669, 10.249], [5.82, 6.804, 9.434], [3.594, 10.123, 8.373], [2.75, 7.057, 6.113], [0.734, 7.566, 12.152], [6.315, 4.284, 10.367], [7.363, 10.035, 11.568], [6.418, 1.572, 5.372], [9.166, 7.465, 5.518], [8.663, 1.7, 12.262], [3.431, 10.082, 6.766], [10.021, 4.987, 6.007], [7.791, 7.989, 6.232], [2.642, 0.963, 6.402], [6.151, 4.342, 5.398], [6.517, 0.387, 7.717], [4.997, 7.285, 10.752], [2.536, 9.203, 13.03], [3.49, 9.951, 9.996], [4.868, 2.017, 10.872], [9.66, 3.036, 7.928], [6.672, 5.436, 9.444], [9.029, 7.041, 8.679], [10.364, 6.546, 6.148], [6.956, 3.012, 5.942], [6.589, 1.735, 8.602], [8.534, 3.008, 5.545], [9.867, 3.431, 6.353], [0.324, 3.158, 12.365], [7.199, 8.754, 12.528], [7.341, 9.453, 5.679], [6.283, 8.268, 22.232], [8.675, 10.017, 20.225], [3.476, 1.267, 22.18], [5.752, 4.765, 16.718], [5.954, 3.018, 20.422], [10.092, 1.264, 20.711], [6.282, 1.268, 22.233], [3.426, 10.019, 20.223], [0.458, 8.493, 16.776], [7.33, 4.971, 18.021], [2.049, 8.104, 18.005], [3.079, 3.056, 18.103], [2.084, 7.083, 13.662], [7.427, 10.017, 21.81], [1.741, 10.18, 16.56], [8.444, 3.102, 18.038], [4.841, 8.268, 20.706], [7.351, 1.338, 18.326], [3.164, 9.991, 18.037], [4.44, 3.106, 16.672], [4.326, 9.574, 16.407], [5.954, 6.517, 20.42], [3.425, 3.019, 20.224], [1.034, 1.264, 22.236], [3.425, 6.521, 20.224], [5.034, 1.299, 14.937], [8.724, 4.769, 22.185], [8.683, 6.479, 18.132], [2.179, 6.515, 21.811], [6.283, 4.769, 22.234], [0.704, 10.016, 20.423], [4.586, 8.292, 18.602], [7.428, 6.517, 21.811], [2.178, 3.015, 21.811], [2.007, 1.336, 18.428], [7.428, 3.017, 21.811], [1.033, 4.766, 22.239], [3.474, 4.767, 22.179], [7.351, 8.11, 18.23], [6.834, 10.019, 16.67], [8.675, 3.019, 20.226], [5.842, 8.197, 16.934], [9.743, 5.541, 11.876], [3.475, 8.268, 22.182], [10.091, 8.265, 20.711], [4.842, 4.769, 20.707], [4.546, 1.149, 18.399], [4.576, 4.744, 18.583], [9.801, 4.741, 18.583], [3.239, 6.477, 18.198], [0.703, 6.516, 20.424], [6.422, 8.975, 13.894], [1.877, 5.22, 14.454], [9.834, 8.339, 18.581], [0.702, 3.016, 20.426], [5.862, 1.358, 16.797], [2.08, 4.87, 17.823], [1.14, 7.902, 15.053], [1.035, 8.265, 22.236], [2.18, 10.014, 21.81], [10.091, 4.765, 20.712], [9.958, 6.612, 16.602], [8.724, 8.268, 22.185], [8.724, 1.266, 22.183], [9.829, 1.286, 18.597], [8.342, 10.05, 18.113], [4.842, 1.269, 20.708], [0.552, 1.295, 16.987], [5.953, 10.018, 20.42], [9.698, 10.131, 16.592], [8.675, 6.52, 20.226], [6.766, 6.615, 15.888], [1.933, 2.712, 16.203], [6.97, 3.041, 16.525], [5.794, 6.426, 13.952], [9.792, 2.916, 16.524], [0.615, 4.7, 16.195], [3.607, 2.931, 14.597], [4.029, 7.486, 14.042], [5.175, 4.548, 14.661], [4.464, 6.517, 16.684], [4.305, 9.862, 14.229]]}, "notes_on_the_results": {"known_limit": "Where our DFT code holds a lanthanide's 4f shell in the core, it uses pslibrary's PAW files with an added f projector. That projector was set by agreement with VASP, so a repeat in VASP isn't wholly independent. "}, "run_times": ["melt and quench of 2 cells with the learned potential PET-MAD, 64 runs (154 atoms): 2,453 to 8,651 s each on 4 vCPUs (AMD EPYC, Intel Xeon).", "r²SCAN relaxation in our DFT code, 128 runs (154 atoms): 119 to 1,497 s each on 16 vCPUs (AMD EPYC, Intel Xeon).", "HSE06 single point in our DFT code, 4 runs (154 atoms): 420 to 805 s each on 16 vCPUs (AMD EPYC, Intel Xeon)."]}